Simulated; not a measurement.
{"formula": "Ca3Au2As", "space_group": "P-3m1", "property": "Bader charges", "method": {"name": "r²SCAN, with Bader's analysis of the density", "program": "our DFT code", "known_error": "In our tests on over 100 crystals, our DFT code's and VASP's mean charges of an element differed by 0.01 e in the median, and by about 0.3 e at most, in perchlorates, where our DFT code's match a calculation with all the electrons."}, "notes": ["A Bader charge is not an oxidation state: in a salt it's usually smaller, and in an alloy it also counts how the atoms share the space.", "Our own script averages the atoms' charges, and gives any maximum of the density on a bond between two like atoms of a non-metal or metalloid to those atoms.", "Electrons between the atoms, as in an electride, count as an atom's unless the density has a maximum there.", "The values leave out spin–orbit coupling."], "values": {"mean_charges_e": {"Ca": 1.4, "Au": -1.23, "As": -1.74}, "mean_basin_volumes_Å3": {"Ca": 13.9, "Au": 31.9, "As": 36.2}}, "structure": {"cell": {"a": 5.045, "c": 6.435}, "sites": [["Ca", "1a", 0, 0, 0], ["Ca", "2d", "1/3", "2/3", 0.3437], ["Au", "2d", "1/3", "2/3", 0.8737], ["As", "1b", 0, 0, 0.5]], "relaxed_in": "r²SCAN", "starting_structure": "a calculated one from the Alexandria database"}, "ground_state": {"method": "r²SCAN", "program": "our DFT code", "energy_above_hull_meV_per_atom": 68, "magnetic_order": "none"}, "run_times": {"this_property": ["Our DFT code, r²SCAN single point with Bader charges (6 atoms, 800 k-points): 14 s on 4 vCPUs (AMD EPYC)."]}}